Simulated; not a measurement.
{"formula": "IrPt4Cu3", "space_group": "I4/mmm", "property": "orbital make-up of the electronic states", "method": {"name": "r²SCAN, with Löwdin's projections of the states", "program": "our DFT code", "known_error": "In our tests on 61 crystals, our DFT code and VASP agreed within 0.05 eV on a centre and 1 point on a share nine times in ten, but another choice of orbitals often changes a share by 10 to 60% of itself, and typically moves a centre by 0.1 eV, or by 0.3 for an early metal's d and 0.7 for a metal's p."}, "notes": ["Our DFT code projects the states on free atoms' orbitals, made orthogonal by Löwdin's method, and our own script averages over energy, so counts and shares are approximate.", "A shell's centre is the mean energy of the middle 80% of its filled states, over all its element's atoms, and its marks are the means around their 10% and 90% points. Its count includes its share of the bonds, so a formally empty shell has one too.", "Energies are from the Fermi level, and states are counted down to −12 eV. A shell may have gaps between its marks, so its centre is a mean and needn't be a level. Weight in a distant band can pull a mark far out, and the centre too.", "Densities of states are of both spins, and are converged to about 5%, except beside narrow peaks and in dips. Those at the Fermi level are averaged over about 0.1 eV, so beside a steep edge they take in its tail.", "The rest of the states lies in shells that aren't named, such as most elements' outer s, or in no orbital, as between the atoms. Most metals' empty p shells aren't projected on, so their neighbours' counts and shares take in part of that weight.", "These states are calculated without spin–orbit coupling, which would split Ir 5d and Pt 5d."], "structure": {"cell": {"a": 3.843, "c": 14.961}, "sites": [["Ir", "2a", 0, 0, 0], ["Pt", "8g", 0, 0.5, 0.1264], ["Cu", "2b", 0, 0, 0.5], ["Cu", "4e", 0, 0, 0.2503]], "relaxed_in": "r²SCAN", "starting_structure": "a calculated one from the Alexandria database"}, "values": {"filled_shells": {"Ir 5d": {"electrons_per_atom": 8.0, "centre_eV": -3.11, "lower_mark_eV": -6.0, "upper_mark_eV": -0.5}, "Pt 5d": {"electrons_per_atom": 9.0, "centre_eV": -3.51, "lower_mark_eV": -6.0, "upper_mark_eV": -0.8}, "Cu 3d": {"electrons_per_atom": 9.7, "centre_eV": -2.41, "lower_mark_eV": -4.3, "upper_mark_eV": -1.0}}, "states_at_the_fermi_level_per_eV_per_atom": 0.51, "mean_states_per_eV_per_atom_in_ranges_from_the_fermi_level": {"−1.5 to 0 eV": 1.39, "−0.3 to 0 eV": 0.78, "0 to 0.3 eV": 0.48, "0 to 1.5 eV": 0.46}, "shares_at_the_fermi_level_percent": {"Pt 5d": 44, "Ir 5d": 23, "Cu 3d": 17, "the rest": 16}, "states_at_the_fermi_level_per_eV_per_atom_of_its_element": {"Ir 5d": 0.95, "Pt 5d": 0.45, "Cu 3d": 0.23}}, "ground_state": {"method": "r²SCAN", "program": "our DFT code", "energy_above_hull_meV_per_atom": 50, "magnetic_order": "none"}, "notes_on_the_results": {"notes": ["Within 1.5 eV of the Fermi level the density of states, per eV and atom and averaged over about 0.1 eV, is highest (1.91) at −0.70 eV. Within 1.5 eV of the Fermi level it is lowest (0.26) at the upper end of that range."]}, "run_times": {"this_property": ["Our DFT code, r²SCAN single point with density of states (8 atoms, 10×10×10 k-mesh, 18×18×18 k-mesh for the density of states): 27 s on 16 vCPUs (AMD EPYC)."]}}